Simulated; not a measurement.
{"formula": "LaAs2", "space_group": "Cc", "property": "Bader charges", "method": {"name": "r²SCAN, with Bader's analysis of the density", "program": "our DFT code", "known_error": "In our tests on over 100 crystals, our DFT code's and VASP's mean charges of an element differed by 0.01 e in the median, and by about 0.3 e at most, in perchlorates, where our DFT code's match a calculation with all the electrons."}, "notes": ["Sites are numbered by element in the order of the structure's list, and are given only where an element's atoms differ by 0.05 e or more.", "A Bader charge is not an oxidation state: in a salt it's usually smaller, and in an alloy it also counts how the atoms share the space.", "Our own script averages the atoms' charges, and gives any maximum of the density on a bond between two like atoms of a non-metal or metalloid to those atoms."], "structure": {"cell": {"a": 12.981, "b": 14.556, "c": 9.155, "beta": 134.81}, "sites": [["La", "4a", 0, 0.0405, 0], ["La", "4a", 0.1048, 0.4584, 0.304], ["La", "4a", 0.1833, 0.2218, 0.6023], ["La", "4a", 0.3898, 0.1973, 0.2067], ["As", "4a", 0.0803, 0.1286, 0.7864], ["As", "4a", 0.2029, 0.3772, 0.0967], ["As", "4a", 0.2926, 0.1274, 0.4276], ["As", "4a", 0.3136, 0.0256, 0.6752], ["As", "4a", 0.3201, 0.3735, 0.9687], ["As", "4a", 0.3947, 0.3725, 0.6937], ["As", "4a", 0.479, 0.1188, 0.9879], ["As", "4a", 0.4858, 0.2477, 0.6289]], "relaxed_in": "r²SCAN", "starting_structure": "a measured one from the Crystallography Open Database"}, "values": {"mean_charges_e": {"La": 1.66, "As": -0.83}, "charges_of_unlike_sites_e": {"As1": -1.11, "As2": -1.14, "As3": -0.72, "As4": -0.5, "As5": -0.5, "As6": -1.07, "As7": -1.08, "As8": -0.5}, "mean_basin_volumes_Å3": {"La": 22.1, "As": 27.3}}, "ground_state": {"method": "r²SCAN", "program": "our DFT code", "energy_above_hull_meV_per_atom": 0, "magnetic_order": "none"}, "notes_on_the_results": {"notes": ["The remaining notes are on the crystal's structure and ground state.", "At its size, the gap in r²SCAN is typically 20 to 40% too narrow, by our tests, and can be under half the real one."]}, "run_times": {"this_property": ["Our DFT code, r²SCAN single point with Bader charges (24 atoms, 4×4×4 k-mesh): 33 s on 16 vCPUs (AMD EPYC)."]}}